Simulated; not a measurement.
{"formula": "NbPd4Pt2", "space_group": "P1", "property": "orbital make-up of the electronic states", "method": {"name": "r²SCAN, with Löwdin's projections of the states", "program": "our DFT code", "known_error": "In our tests on 61 crystals, our DFT code and VASP agreed within 0.05 eV on a centre and 1 point on a share nine times in ten, but another choice of orbitals often changes a share by 10 to 60% of itself, and typically moves a centre by 0.1 eV, or by 0.3 for an early metal's d and 0.7 for a metal's p."}, "notes": ["Our DFT code projects the states on free atoms' orbitals, made orthogonal by Löwdin's method, and our own script averages over energy, so counts and shares are approximate.", "A shell's centre is the mean energy of the middle 80% of its filled states, over all its element's atoms, and its marks are the means around their 10% and 90% points. Its count includes its share of the bonds, so a formally empty shell has one too.", "Energies are from the Fermi level, and states are counted down to −12 eV, or −17 for Nb 4d. A shell may have gaps between its marks, so its centre is a mean and needn't be a level. Weight in a distant band can pull a mark far out, and the centre too.", "Densities of states are of both spins, and are converged to about 5%, except beside narrow peaks and in dips. Those at the Fermi level are averaged over about 0.1 eV, so beside a steep edge they take in its tail.", "The rest of the states lies in shells that aren't named, such as most elements' outer s, or in no orbital, as between the atoms. Most metals' empty p shells aren't projected on, so their neighbours' counts and shares take in part of that weight.", "These states are calculated without spin–orbit coupling, which would split Pt 5d."], "structure": {"cell": {"a": 5.424, "b": 6.55, "c": 7.314, "alpha": 116.01, "beta": 98.58, "gamma": 104.54}, "sites": [["Nb", "1a", 0, 0, 0], ["Nb", "1a", 0.2705, 0.7004, 0.6519], ["Pd", "1a", 0.1032, 0.598, 0.9479], ["Pd", "1a", 0.4273, 0.4061, 0.1224], ["Pd", "1a", 0.5313, 0.009, 0.087], ["Pd", "1a", 0.5779, 0.5572, 0.852], ["Pd", "1a", 0.6943, 0.1406, 0.7998], ["Pd", "1a", 0.7327, 0.6843, 0.561], ["Pd", "1a", 0.8417, 0.2936, 0.5269], ["Pd", "1a", 0.961, 0.436, 0.2373], ["Pt", "1a", 0.1652, 0.094, 0.7014], ["Pt", "1a", 0.3057, 0.262, 0.4115], ["Pt", "1a", 0.3953, 0.8519, 0.3775], ["Pt", "1a", 0.8719, 0.8483, 0.2742]], "relaxed_in": "r²SCAN", "starting_structure": "a calculated one from the Alexandria database"}, "values": {"filled_shells": {"Nb 4d": {"electrons_per_atom": 3.9, "centre_eV": -3.53, "lower_mark_eV": -5.7, "upper_mark_eV": -0.8}, "Pd 4d": {"electrons_per_atom": 9.2, "centre_eV": -3.07, "lower_mark_eV": -5.2, "upper_mark_eV": -1.0}, "Pt 5d": {"electrons_per_atom": 9.0, "centre_eV": -3.34, "lower_mark_eV": -5.6, "upper_mark_eV": -0.8}}, "states_at_the_fermi_level_per_eV_per_atom": 0.6, "mean_states_per_eV_per_atom_in_ranges_from_the_fermi_level": {"−1.5 to 0 eV": 1.12, "−0.3 to 0 eV": 0.65, "0 to 0.3 eV": 0.61, "0 to 1.5 eV": 0.64}, "shares_at_the_fermi_level_percent": {"Pd 4d": 37, "Pt 5d": 27, "Nb 4d": 20, "the rest": 17}, "states_at_the_fermi_level_per_eV_per_atom_of_its_element": {"Nb 4d": 0.82, "Pd 4d": 0.39, "Pt 5d": 0.56}}, "ground_state": {"method": "r²SCAN", "program": "our DFT code", "energy_above_hull_meV_per_atom": 95, "magnetic_order": "none"}, "notes_on_the_results": {"notes": ["Within 1.5 eV of the Fermi level the density of states, per eV and atom and averaged over about 0.1 eV, is highest (1.36) at −1.35 eV. Within 1.5 eV of the Fermi level it is lowest (0.57) at +0.40 eV."]}, "run_times": {"this_property": ["Our DFT code, r²SCAN single point with density of states (14 atoms, 294 k-points, 1,716-point k-mesh for the density of states): 6.6 min on 16 vCPUs (Intel Xeon)."]}}